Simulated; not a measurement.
{"formula": "Hf2NiPd3Al2", "space_group": "P3m1", "property": "orbital make-up of the electronic states", "method": {"name": "r²SCAN, with Löwdin's projections of the states", "program": "our DFT code", "known_error": "In our tests on 61 crystals, our DFT code and VASP agreed within 0.05 eV on a centre and 1 point on a share nine times in ten, but another choice of orbitals often changes a share by 10 to 60% of itself, and typically moves a centre by 0.1 eV, or by 0.3 for an early metal's d and 0.7 for a metal's p."}, "notes": ["Our DFT code projects the states on free atoms' orbitals, made orthogonal by Löwdin's method, and our own script averages over energy, so counts and shares are approximate.", "A shell's centre is the mean energy of the middle 80% of its filled states, over all its element's atoms, and its marks are the means around their 10% and 90% points. Its count includes its share of the bonds, so a formally empty shell has one too.", "Energies are from the Fermi level, and states are counted down to −12 eV, or −17 for Hf 5d and Al 3p. A shell may have gaps between its marks, so its centre is a mean and needn't be a level. Weight in a distant band can pull a mark far out, and the centre too.", "Densities of states are of both spins, and are converged to about 5%, except beside narrow peaks and in dips. Those at the Fermi level are averaged over about 0.1 eV, so beside a steep edge they take in its tail.", "The rest of the states lies in shells that aren't named, such as most elements' outer s, or in no orbital, as between the atoms. Most metals' empty p shells aren't projected on, so their neighbours' counts and shares take in part of that weight.", "These states are calculated without spin–orbit coupling, which would split Hf 5d."], "structure": {"cell": {"a": 4.211, "c": 8.435}, "sites": [["Hf", "1a", 0, 0, 0], ["Hf", "1b", "1/3", "2/3", 0.485], ["Ni", "1a", 0, 0, 0.3256], ["Pd", "1a", 0, 0, 0.6494], ["Pd", "1b", "1/3", "2/3", 0.1606], ["Pd", "1b", "1/3", "2/3", 0.8291], ["Al", "1c", "2/3", "1/3", 0.257], ["Al", "1c", "2/3", "1/3", 0.7398]], "relaxed_in": "r²SCAN", "starting_structure": "a calculated one from the Open Quantum Materials Database"}, "values": {"filled_shells": {"Hf 5d": {"electrons_per_atom": 2.8, "centre_eV": -2.58, "lower_mark_eV": -5.7, "upper_mark_eV": -0.3}, "Ni 3d": {"electrons_per_atom": 8.8, "centre_eV": -1.99, "lower_mark_eV": -3.5, "upper_mark_eV": -1.2}, "Pd 4d": {"electrons_per_atom": 9.2, "centre_eV": -4.0, "lower_mark_eV": -5.4, "upper_mark_eV": -2.3}, "Al 3p": {"electrons_per_atom": 2.4, "centre_eV": -3.05, "lower_mark_eV": -6.0, "upper_mark_eV": -0.3}}, "states_at_the_fermi_level_per_eV_per_atom": 0.57, "mean_states_per_eV_per_atom_in_ranges_from_the_fermi_level": {"−1.5 to 0 eV": 0.58, "−0.3 to 0 eV": 0.66, "0 to 0.3 eV": 0.36, "0 to 1.5 eV": 0.42}, "shares_at_the_fermi_level_percent": {"Hf 5d": 37, "Al 3p": 31, "Pd 4d": 10, "Ni 3d": 7, "the rest": 15}, "states_at_the_fermi_level_per_eV_per_atom_of_its_element": {"Hf 5d": 0.85, "Ni 3d": 0.31, "Pd 4d": 0.15, "Al 3p": 0.7}}, "ground_state": {"method": "r²SCAN", "program": "our DFT code", "energy_above_hull_meV_per_atom": 18, "magnetic_order": "none"}, "notes_on_the_results": {"notes": ["Within 1.5 eV of the Fermi level the density of states, per eV and atom and averaged over about 0.1 eV, is highest (1.10) at the lower end of that range. Within 1.5 eV of the Fermi level it is lowest (0.22) at +0.35 eV."]}, "run_times": {"this_property": ["Our DFT code, r²SCAN single point with density of states (8 atoms, 500 k-points, 2,592-point k-mesh for the density of states): 34 s on 16 vCPUs (AMD EPYC)."]}}